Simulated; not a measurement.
{"formula": "VWSb", "space_group": "I4/mmm", "property": "plasma frequency and Fermi velocity", "method": {"name": "r²SCAN+rVV10", "program": "The DFT code and BoltzTraP2 26.3.1", "known_error": "In our tests on 28 metals, its plasma frequencies missed the measured ones by 13% in the median and were mostly too high, most of all in the magnets Fe and FeSn, at 1.7 and 2.6 times the measured."}, "notes": ["BoltzTraP2 interpolated the bands from 242 irreducible k-points. The sums over the Fermi surface are at 300 K, without spin–orbit coupling. The plasma frequency is Drude's, unscreened. All electrons are taken to have one mean free path λ, which isn't calculated. Correlations that make electrons heavier are left out.", "These are the figures of the magnetic order that is given, and can change much with that order.", "The remaining notes are on the crystal's structure and ground state.", "r²SCAN+rVV10 can give a metal moments that are too large, or that the real one lacks, and can choose the wrong order."], "values": {"plasma_frequency_eV": 2.67, "rms_fermi_velocity_1e5_m_per_s": 3.63, "resistivity_times_mean_free_path_1e-16_ohm_m2": 26.4, "lowest_plasma_frequency_eV": 0.6, "highest_plasma_frequency_eV": 3.24, "resistivity_times_mean_free_path_along_best_axis_1e-16_ohm_m2": 18.0, "resistivity_times_mean_free_path_along_worst_axis_1e-16_ohm_m2": 380}, "structure": {"cell": {"a": 3.192, "c": 22.545}, "sites": [["V", "4e", 0, 0, 0.1539], ["W", "4e", 0, 0, 0.2857], ["Sb", "4e", 0, 0, 0.4206]], "relaxed_in": "r²SCAN+rVV10", "starting_structure": "a calculated one from the Alexandria database"}, "ground_state": {"method": "r²SCAN+rVV10", "program": "dft", "energy_above_hull_meV_per_atom": 147, "magnetic_order": "antiferromagnetic"}, "notes_on_the_results": {"notes": ["The plasma frequency is 3.24 eV in the ab plane and 0.60 along c, with a root mean square of 2.67. On their own k-mesh, these sums have 0.40 states per eV and atom at the Fermi level.", "The resistivity times λ is 18.0 × 10⁻¹⁶ Ω m² in the ab plane and 380 along c, with a harmonic mean of 26.4."]}, "run_times": {"this_property": ["r²SCAN+rVV10 single point with band energies, 5 runs (12 atoms, 512 k-points, spin-polarised): from 25 s (bands at 242 k-points) to 77 s (bands at 320 k-points) on 16 vCPUs, summing to 3.7 min.", "BoltzTraP2, band interpolation and Boltzmann transport, 3 runs (12 atoms, 24 bands): from 7 s (55 irreducible k-points) to 8 s (242 irreducible k-points) on 4 vCPUs (AMD EPYC), summing to 23 s.", "Together these used 61 vCPU-minutes."]}}